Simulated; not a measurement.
{"material": "amorphous Ti₃₅Te₆₅ oxide", "nominal_atomic_percent": {"O": 66.67, "Te": 21.67, "Ti": 11.67}, "how_its_cells_were_made": "The learned potential PET-MAD-S 1.6 cooled 6 melts of about 102 atoms (starting temperature 3000 to 3800 K) at 65 to 84 K/ps, with its pressure corrected to DFT's, to 45% of their starting temperature, and then to 300 K in a few ps. VASP, in r²SCAN+rVV10 without spin, then relaxed each glass's atoms and volume at 0 K. Springs kept the hot anions from pairing. So fast a quench leaves more disorder than a real glass has, and the composition may really crystallise or unmix.", "cell": "Number 3 of 6. One cell's values scatter about the glass's.", "atoms_in_the_cell": {"O": 68, "Te": 22, "Ti": 12}, "structure": {"method": "A learned potential's quench, last relaxed in r²SCAN+rVV10 by our DFT code.", "cubic_cell_side_angstrom": 11.35, "positions_angstrom": {"O": [[4.98, 5.89, 5.57], [0.56, 10.24, 4.93], [6.1, 7.67, 4.23], [10.24, 3.42, 2.81], [11.19, 11.01, 2.5], [8.51, 7.55, 1.27], [8.25, 5.27, 3.51], [0.75, 7.28, 9.21], [9.74, 4.04, 5.55], [7.59, 9.51, 8.17], [2.96, 7.61, 10.87], [9.43, 10.72, 5.88], [8.89, 8.23, 4.12], [5.88, 1.87, 7.16], [4.1, 3.08, 8.54], [3.71, 4.19, 0.65], [5.45, 5.06, 2.82], [0.35, 8.5, 6.75], [0.23, 6.11, 0.27], [0.88, 1.96, 1.91], [3.24, 5.5, 7.65], [7.77, 6.14, 5.81], [4.27, 11.12, 7.54], [9.81, 1.84, 7.06], [10.04, 9.53, 11.22], [4.55, 10.94, 2.08], [1.11, 0.05, 7.44], [8.42, 0.1, 10.12], [6.53, 4.72, 0.25], [5.72, 7.4, 0.57], [1.23, 3.26, 11.08], [10.14, 6.24, 7.09], [7.08, 10.34, 3.55], [4.23, 0.92, 5.11], [10.21, 10.26, 8.37], [1.63, 4.66, 2.36], [5.71, 1.66, 3.42], [2.4, 0.13, 3.62], [3.04, 0.64, 9.83], [0.32, 4.71, 8.76], [7.54, 1.22, 5.21], [3.42, 1.58, 1.23], [2.06, 10.43, 0.73], [4.77, 9.92, 11.17], [1.22, 4.32, 5.13], [1.67, 9.75, 9.41], [9.37, 7.7, 9.43], [1.94, 7.26, 2.13], [3.14, 2.88, 3.3], [7.53, 2.89, 2.24], [5.74, 0.86, 9.89], [5.7, 8.1, 6.95], [4.09, 8.48, 2.11], [9.25, 5.02, 9.68], [9.43, 2.83, 0.19], [6.45, 3.82, 5.09], [1.45, 2.34, 8.56], [0.01, 1.79, 4.77], [7.96, 2.6, 9.22], [3.91, 3.47, 5.82], [9.14, 0.93, 2.85], [3.18, 8.35, 7.22], [6.28, 6.99, 9.22], [7.02, 0.22, 1.19], [7.31, 8.89, 10.63], [2.61, 7.19, 5.13], [4.43, 9.57, 5.03], [11.02, 8.31, 2.17]], "Te": [[0.34, 6.21, 2.09], [4.76, 4.55, 7.23], [1.18, 0.39, 9.31], [1.25, 10.0, 3.15], [8.39, 0.61, 6.84], [7.39, 8.99, 4.87], [9.52, 5.98, 5.23], [5.44, 3.74, 1.37], [1.15, 8.42, 10.67], [5.69, 9.39, 1.38], [3.31, 10.81, 5.93], [7.38, 6.96, 10.93], [8.83, 4.18, 1.85], [3.65, 6.87, 1.17], [1.91, 3.98, 9.44], [5.92, 8.8, 8.73], [1.76, 7.16, 6.88], [7.33, 1.4, 10.86], [11.24, 3.03, 6.16], [9.42, 9.17, 1.65], [9.69, 3.19, 9.7], [2.89, 4.48, 4.29]], "Ti": [[6.51, 5.54, 4.37], [5.84, 2.15, 5.32], [10.39, 6.33, 8.87], [7.39, 0.78, 2.9], [3.49, 11.26, 0.28], [9.0, 9.63, 9.56], [2.15, 3.1, 1.34], [3.93, 1.02, 3.06], [11.16, 10.19, 6.63], [10.85, 1.6, 2.99], [4.44, 7.76, 5.67], [4.71, 1.35, 8.48]]}}, "density": {"method": "The volume that VASP's r²SCAN+rVV10 gave after the learned potential's quench.", "known_error": "It was 4% from the measured density (root mean square) in 45 oxide glasses and dense films.", "g_per_cm3": 5.08}, "thermal_conductivity": {"method": "Calculated by the harmonic theory of Allen and Feldman, in r²SCAN+rVV10 without spin, by our plane-wave PAW DFT code. That relaxed the cell's atoms again at its volume, to 0.003 eV/Å, and found its force constants by perturbation theory, at 500 eV and Γ. They were interpolated to 4×4×4 wavevectors, with the long-ranged forces of the Born charges. A mode's diffusivity sums its couplings to the others by the heat flux, and we gave that sum's delta function a Gaussian's standard deviation of 0.99 meV, which is four spacings of the lower half of the modes. The modes have Bose–Einstein statistics, and the structure is frozen at every temperature. Anharmonicity, the long free paths of sound waves, any electrons' heat and a film's interfaces are left out.", "known_error": "It usually reads low, and it failed its check on films. For about 55 bulk oxide glasses at room temperature, it gave a median 0.8 of the measured value, and 0.65 to 1.1 for eight in ten. About a quarter of those were measured as diffusivities, which we multiplied by our own heat capacities. For 19 oxide and nitride films the median was 0.8 too, but that range was 0.5 to 1.6, and it predicted the changes between one laboratory's films no better than assuming none. In–Zn and In–Ga–Zn oxides read 0.45 to 0.75, and no oxide of Hf or Zr could be checked. Other temperatures are nearly unchecked, and the cold values can be much lower still, as Si₃N₄'s was at 100 K.", "at_300_k_w_per_m_k": 0.704, "along_x_y_and_z_at_300_k_w_per_m_k": [0.733, 0.704, 0.676], "by_temperature_w_per_m_k": {"100 K": 0.371, "150 K": 0.497, "200 K": 0.589, "250 K": 0.655, "300 K": 0.704, "400 K": 0.767, "500 K": 0.804, "600 K": 0.826}}, "dielectric_response": {"method": "Perturbation theory in r²SCAN+rVV10 by our DFT code, on a shifted 2×2×2 mesh, with the ions' part from the harmonic modes at Γ. One soft mode can dominate that part in a cell.", "known_error": "These weren't themselves checked against measurements. In 356 oxide cells both constants were a median 2% above those of a method in VASP, whose static constant erred by about 25% against measured oxides. That one was 1.6 to 1.8 times too high for five of nine films with much La or Zr, and only 0.4 to 0.6 of the four highest measured constants, those of Nb₂O₅, SrTa₂O₆, LaLuO₃ and a bismuth borate.", "electronic_dielectric_constant": 5.01, "static_dielectric_constant": 32.0, "mean_born_charges_e": {"O": -2.44, "Te": 4.53, "Ti": 5.54}}, "run_times": ["r²SCAN+rVV10 relaxation, perturbation theory with a field and Allen–Feldman sums in our DFT code (102 atoms): 763 s on 16 vCPUs (AMD EPYC)."]}